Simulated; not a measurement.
{"formula": "ZrTiS6", "space_group": "Pm", "property": "lattice thermal conductivity", "of": {"temperature_K": 300}, "method": {"name": "the phonons' Boltzmann equation with three-phonon, four-phonon and isotope scattering, and wave-like tunnelling between branches, on forces from r²SCAN+rVV10", "program": "The DFT code, phono3py 4.13 and FourPhonon 1.3, with our own scripts for the force constants", "known_error": "In our test of r²SCAN+rVV10 near 300 K on 14 crystals of layers or chains, and none of molecules, it was typically a factor of 1.4 from the measured value, and mostly too high."}, "notes": ["Zr and Ti are ordered here on sites with like surroundings, over which a real sample may mix them at random. The conductivity is the ordered model's. Scattering by disorder is left out, so the disordered alloy's may be several times lower, above all where it mixes unlike masses.", "The conductivity is a mean over directions, for the perfect lattice as it is at 0 K, whether or not that survives to this temperature.", "The force constants were fitted to the forces in 178 randomly displaced supercells, with Born charges found by perturbation theory with r²SCAN.", "Across weak bonds the value is the least sure: in three layered crystals, other random supercells moved it by 11 to 24%, and the ratio of the best direction to the worst by up to 37%.", "The strongest bonds set the cubic forces' share, which says little of a loosely held atom.", "The carriers' medians are weighted by the heat that each mode carries, and that of the free path needn't be the product of the other two. These medians follow whichever modes still carry the heat, so more scattering can raise them.", "The carriers' speed along a direction is only its part that way, and the figures that name no direction are of the mean.", "Branches are counted from the lowest at each wavevector.", "The phonons' mesh has 1,309 wavevectors, and a listed mode's share of the heat is that of all its equivalent wavevectors together. The modes nearest Γ also stand for the longer waves that the mesh misses, so their shares, and those of the lowest frequencies, depend on the mesh.", "Tunnelling between branches is in the conductivity, and is left out of the shares of the heat and of the medians.", "An element's sites are numbered in the order in which the structure lists them.", "Wavevectors q are in the reciprocal axes of the conventional cell."], "caution": "The crystal's structure or ground state is in some doubt; see the notes after the results.", "values": {"conductivity_W_per_m_K": 6.8, "conductivity_by_axis_W_per_m_K": {"a": 6.9, "b": 12, "c": 1.5}, "principal_conductivities_W_per_m_K": [1.5, 6.9, 12], "isotopically_pure_conductivity_W_per_m_K": 6.8, "conductivity_in_100_nm_grains_W_per_m_K": 4.6, "conductivity_by_axis_within_one_100_nm_grain_W_per_m_K": {"a": 4.8, "b": 8.2, "c": 0.72}, "frequency_below_which_heat_is_carried_in_100_nm_grains_cm-1": {"50%": 85, "90%": 167}, "percent_of_heat_by_the_lowest_three_branches_in_100_nm_grains": 66, "lattice_thermal_diffusivity_mm2_per_s": 3.7, "isochoric_heat_capacity_MJ_per_m3_K": 1.84, "heat_carriers": {"median_free_path_nm": 31, "median_speed_km_per_s": 2.9, "median_lifetime_ps": 10, "percent_of_heat_capacity_that_carries_half_the_heat": 1.8}, "heat_carriers_along_the_best_direction": {"median_speed_km_per_s": 2.7, "median_lifetime_ps": 9.0, "percent_of_heat_capacity_that_carries_half_the_heat": 1.5}, "heat_carriers_along_the_worst_direction": {"median_speed_km_per_s": 2.1, "median_lifetime_ps": 58, "percent_of_heat_capacity_that_carries_half_the_heat": 0.07}, "frequency_below_which_heat_is_carried_cm-1": {"50%": 61, "90%": 151}, "percent_of_heat_by_frequency_cm-1": {"0 to 20": 9, "20 to 40": 20, "40 to 60": 20, "60 to 80": 12, "80 to 100": 9, "100 to 120": 10, "120 to 140": 6, "140 to 160": 4, "160 to 180": 3, "180 to 200": 1, "over 200": 4}, "percent_of_heat_by_branch": {"1": 27, "2": 28, "3": 21, "4": 4, "5": 3, "6": 4, "7 to 24": 13}, "modes_that_carry_the_most_heat": [{"branch": 3, "at": "q = (0, 1/17, 0)", "equivalent_wavevectors": 2, "frequency_cm-1": 39, "speed_km_per_s": 6.8, "lifetime_ps": 57, "percent_of_heat": 3.0}, {"branch": 3, "at": "q = (0, 1/17, 1/7)", "equivalent_wavevectors": 4, "frequency_cm-1": 42, "speed_km_per_s": 6.3, "lifetime_ps": 34, "percent_of_heat": 2.7}, {"branch": 3, "at": "q = (1/11, 1/17, 0)", "equivalent_wavevectors": 4, "frequency_cm-1": 47, "speed_km_per_s": 5.8, "lifetime_ps": 28, "percent_of_heat": 1.9}, {"branch": 2, "at": "q = (1/11, 0, 0)", "equivalent_wavevectors": 2, "frequency_cm-1": 18, "speed_km_per_s": 2.9, "lifetime_ps": 160, "percent_of_heat": 1.8}, {"branch": 2, "at": "q = (0, 1/17, 0)", "equivalent_wavevectors": 2, "frequency_cm-1": 18, "speed_km_per_s": 3.2, "lifetime_ps": 120, "percent_of_heat": 1.4}, {"branch": 1, "at": "q = (0, 1/17, 1/7)", "equivalent_wavevectors": 4, "frequency_cm-1": 20, "speed_km_per_s": 2.9, "lifetime_ps": 79, "percent_of_heat": 1.3}, {"branch": 3, "at": "q = (1/11, 1/17, −1/7)", "equivalent_wavevectors": 4, "frequency_cm-1": 47, "speed_km_per_s": 5.6, "lifetime_ps": 22, "percent_of_heat": 1.3}, {"branch": 3, "at": "q = (0, 0, 1/7)", "equivalent_wavevectors": 2, "frequency_cm-1": 21, "speed_km_per_s": 3.6, "lifetime_ps": 77, "percent_of_heat": 1.1}], "heat_capacity_weighted_anharmonic_linewidth_percent_of_frequency": 2.7, "cubic_forces_at_classical_thermal_displacements_percent_of_harmonic": 16, "four_phonon_percent_of_heat_carrying_phonons_scattering": 14, "tunnelling_percent_of_conductivity": 3}, "structure": {"cell": {"a": 5.079, "b": 3.523, "c": 8.921, "beta": 97.37}, "sites": [["Zr", "1a", 0, 0, 0], ["Ti", "1b", 0.4313, 0.5, 0.6927], ["S", "1a", 0.1923, 0, 0.528], ["S", "1a", 0.476, 0, 0.8923], ["S", "1a", 0.5917, 0, 0.5251], ["S", "1b", 0.248, 0.5, 0.1791], ["S", "1b", 0.8409, 0.5, 0.1833], ["S", "1b", 0.9517, 0.5, 0.7878]], "relaxed_in": "r²SCAN+rVV10", "starting_structure": "a calculated one from the Materials Project"}, "ground_state": {"method": "r²SCAN+rVV10", "program": "dft", "energy_above_hull_meV_per_atom": 17, "magnetic_order": "none"}, "notes_on_the_results": {"notes": ["The direction of the lowest principal value lies 1° from the normal to a and b.", "The conductivity would be 22% higher without four-phonon scattering, and 4% lower in the relaxation-time approximation.", "Our own correction for the longest sound waves, which phono3py's mesh samples poorly, gives 10% of the conductivity.", "The grains' walls are taken to scatter every phonon. The conductivity in grains includes 0.19 W/(m K) of tunnelling, which was calculated again with the walls' scattering added to the modes' widths. The values by axis within one grain include tunnelling.", "By the fitted force constants, the lowest optical mode at Γ is 68 cm⁻¹, moving the atoms mostly along b, with 100% of its kinetic energy on S (53% on S3 and 47% on S1); and the lowest mode of the waves that double the cell, at q = (0, 0, 1/2), is 22 cm⁻¹, moving the atoms mostly along a, with 56% of its kinetic energy on S (10% on S2 and 10% on S6), 29% on Zr and 15% on Ti. Under 40 cm⁻¹ the fit can be off by tens of cm⁻¹, and can hide a weak instability. A mode can be low because its atoms are heavy, so these shares needn't show which atom is held most loosely.", "A separate calculation of its harmonic spectrum, by frozen waves, found no imaginary mode at its own wavevectors.", "The remaining notes are on the crystal's structure and ground state.", "At its size, the gap in r²SCAN+rVV10 is typically 20 to 40% too narrow, by our tests, and can be under half the real one."]}, "run_times": {"this_property": ["Drawing of randomly displaced supercells: 2 s on 4 vCPUs (AMD EPYC).", "r²SCAN+rVV10 single point, 120 runs: from 6 s (32 atoms, 12 k-points) to 19 s (40 atoms, 3×3×3 k-mesh) on 16 vCPUs, summing to 18 min.", "r²SCAN+rVV10 single point, 62 runs: from 12 s (24 atoms, 12 k-points) to 33 s (32 atoms, 2×2×2 k-mesh) on 4 vCPUs (AMD EPYC), summing to 18 min.", "r²SCAN DFPT permittivity and Born charges with their ground state (8 atoms, 150 k-points, 702-point k-mesh for the density and further k-points of its own for the field's response): 2.5 min on 4 vCPUs (AMD EPYC 9R45).", "phono3py and FourPhonon, phonon Boltzmann transport with three-phonon scattering and randomly sampled four-phonon processes, after a fit of force constants to given forces (8 atoms, 1,309 three-phonon q-points): 9.4 min on 16 vCPUs (AMD EPYC).", "Together these used 8.6 vCPU-hours."]}}